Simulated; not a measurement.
{"formula": "Bi3SbS6", "space_group": "Cmc2_1", "property": "infrared spectrum", "method": {"name": "r²SCAN+rVV10, from the harmonic vibrations at Γ and the Born charges, with the response to a field in r²SCAN", "program": "dft", "known_error": "In our tests of r²SCAN on 200 measured infrared and Raman lines of 41 crystals, half of the frequencies were within 1.6% and nine in ten within 7%, soft ones worst, but no intensity was compared with a measurement."}, "notes": ["By symmetry, the optical modes are 13A2, seen in Raman spectra alone; and 16A1 + 12B1 + 16B2, seen in both Raman and infrared spectra.", "Only a few kinds of bond are examined in naming a mode's motion, so it may also stretch others.", "The lines are at their harmonic, transverse frequencies, and a negative one is imaginary. Stability away from Γ wasn't calculated. Intensities are areas, averaged over directions and for a mole of the formula as it's written. A relative one has the largest as 100, and is null where symmetry forbids the line. Brackets give the direction of the field that is absorbed. Only the main shares of the kinetic energy are given.", "r²SCAN can greatly overstate the polar distortion of a salt of Pb or Bi, and the frequencies and the static permittivity may then be well off.", "The values leave out spin–orbit coupling.", "The remaining notes are on the crystal's structure and ground state.", "Without spin–orbit coupling, the gap in r²SCAN+rVV10 of a compound of Pb, Bi or Po can be far wider than the real one, as it is in PbTe and Bi₂Te₃.", "With spin–orbit coupling a gap in r²SCAN+rVV10 is usually too narrow, so it needn't be nearer the real one than the gap without."], "caution": "Some of these results are doubtful; see the notes after them.", "values": {"infrared_active_lines": 44, "strongest_line_cm-1": null, "as_calculated_for_the_unstable_structure": {"strongest_line_cm-1": 113, "its_intensity_km_per_mol": 2092, "total_intensity_km_per_mol": 8336, "highest_polar_longitudinal_frequency_cm-1": 328, "lines": [{"frequency_cm-1": -39, "symmetry": "A2", "relative_intensity": null, "raman_active": true, "kinetic_energy": "Sb 55%, S 29%, Bi 16%"}, {"frequency_cm-1": 20, "symmetry": "B2 (∥ b)", "relative_intensity": 0, "raman_active": true, "kinetic_energy": "Bi 70%, Sb 25%"}, {"frequency_cm-1": 25, "symmetry": "A2", "relative_intensity": null, "raman_active": true, "kinetic_energy": "Bi 95%"}, {"frequency_cm-1": 31, "symmetry": "B1 (∥ a)", "relative_intensity": 0, "raman_active": true, "kinetic_energy": "Sb 47%, Bi 34%, S 19%"}, {"frequency_cm-1": 37, "symmetry": "A1 (∥ c)", "relative_intensity": 0, "raman_active": true, "kinetic_energy": "Bi 92%"}, {"frequency_cm-1": 42, "symmetry": "B1 (∥ a)", "relative_intensity": 2, "raman_active": true, "kinetic_energy": "Bi 97%"}, {"frequency_cm-1": 44, "symmetry": "A2", "relative_intensity": null, "raman_active": true, "kinetic_energy": "Bi 89%"}, {"frequency_cm-1": 49, "symmetry": "B2 (∥ b)", "relative_intensity": 0, "raman_active": true, "kinetic_energy": "Bi 91%"}, {"frequency_cm-1": 51, "symmetry": "A1 (∥ c)", "relative_intensity": 0, "raman_active": true, "kinetic_energy": "Bi 93%"}, {"frequency_cm-1": 60, "symmetry": "A2", "relative_intensity": null, "raman_active": true, "kinetic_energy": "Bi 89%"}, {"frequency_cm-1": 61, "symmetry": "A1 (∥ c)", "relative_intensity": 7, "raman_active": true, "kinetic_energy": "Bi 60%, Sb 31%"}, {"frequency_cm-1": 62, "symmetry": "B2 (∥ b)", "relative_intensity": 8, "raman_active": true, "kinetic_energy": "Bi 44%, Sb 41%, S 16%"}, {"frequency_cm-1": 67, "symmetry": "B1 (∥ a)", "relative_intensity": 4, "raman_active": true, "kinetic_energy": "Bi 56%, S 31%"}, {"frequency_cm-1": 69, "symmetry": "B2 (∥ b)", "relative_intensity": 0, "raman_active": true, "kinetic_energy": "Bi 70%, Sb 15%"}, {"frequency_cm-1": 78, "symmetry": "A1 (∥ c)", "relative_intensity": 0, "raman_active": true, "kinetic_energy": "S 57%, Sb 25%, Bi 18%"}, {"frequency_cm-1": 81, "symmetry": "A2", "relative_intensity": null, "raman_active": true, "kinetic_energy": "Bi 86%"}, {"frequency_cm-1": 93, "symmetry": "B1 (∥ a)", "relative_intensity": 7, "raman_active": true, "kinetic_energy": "S 54%, Bi 46%"}, {"frequency_cm-1": 98, "symmetry": "A1 (∥ c)", "relative_intensity": 1, "raman_active": true, "kinetic_energy": "Bi 66%, Sb 19%, S 15%"}, {"frequency_cm-1": 101, "symmetry": "B2 (∥ b)", "relative_intensity": 0, "raman_active": true, "kinetic_energy": "Bi 63%, Sb 28%"}, {"frequency_cm-1": 108, "symmetry": "B1 (∥ a)", "relative_intensity": 27, "raman_active": true, "kinetic_energy": "Bi 62%, S 36%"}, {"frequency_cm-1": 110, "symmetry": "A1 (∥ c)", "relative_intensity": 0, "raman_active": true, "kinetic_energy": "Sb 47%, S 34%, Bi 20%"}, {"frequency_cm-1": 112, "symmetry": "B1 (∥ a)", "relative_intensity": 25, "raman_active": true, "kinetic_energy": "S 73%, Bi 26%", "motion": "stretches Bi–S"}, {"frequency_cm-1": 113, "symmetry": "A1 (∥ c)", "relative_intensity": 100, "raman_active": true, "kinetic_energy": "S 78%, Bi 16%"}, {"frequency_cm-1": 114, "symmetry": "B2 (∥ b)", "relative_intensity": 8, "raman_active": true, "kinetic_energy": "S 61%, Bi 25%"}, {"frequency_cm-1": 115, "symmetry": "A2", "relative_intensity": null, "raman_active": true, "kinetic_energy": "S 90%"}, {"frequency_cm-1": 130, "symmetry": "A2", "relative_intensity": null, "raman_active": true, "kinetic_energy": "S 95%", "motion": "stretches Bi–S"}, {"frequency_cm-1": 131, "symmetry": "B2 (∥ b)", "relative_intensity": 13, "raman_active": true, "kinetic_energy": "S 89%"}, {"frequency_cm-1": 132, "symmetry": "A1 (∥ c)", "relative_intensity": 0, "raman_active": true, "kinetic_energy": "Bi 48%, S 28%, Sb 23%"}, {"frequency_cm-1": 134, "symmetry": "B2 (∥ b)", "relative_intensity": 1, "raman_active": true, "kinetic_energy": "S 44%, Bi 42%"}, {"frequency_cm-1": 139, "symmetry": "B1 (∥ a)", "relative_intensity": 7, "raman_active": true, "kinetic_energy": "S 93%", "motion": "stretches Bi–S"}, {"frequency_cm-1": 143, "symmetry": "A2", "relative_intensity": null, "raman_active": true, "kinetic_energy": "S 95%", "motion": "stretches Bi–S"}, {"frequency_cm-1": 164, "symmetry": "B2 (∥ b)", "relative_intensity": 18, "raman_active": true, "kinetic_energy": "S 95%", "motion": "stretches Bi–S"}, {"frequency_cm-1": 169, "symmetry": "A2", "relative_intensity": null, "raman_active": true, "kinetic_energy": "S 92%", "motion": "stretches Bi–S"}, {"frequency_cm-1": 170, "symmetry": "B1 (∥ a)", "relative_intensity": 5, "raman_active": true, "kinetic_energy": "S 99%", "motion": "stretches Bi–S"}, {"frequency_cm-1": 171, "symmetry": "A1 (∥ c)", "relative_intensity": 1, "raman_active": true, "kinetic_energy": "S 92%", "motion": "stretches Bi–S"}, {"frequency_cm-1": 181, "symmetry": "A1 (∥ c)", "relative_intensity": 21, "raman_active": true, "kinetic_energy": "S 94%", "motion": "stretches Bi–S"}, {"frequency_cm-1": 191, "symmetry": "B2 (∥ b)", "relative_intensity": 40, "raman_active": true, "kinetic_energy": "S 78%", "motion": "stretches Bi–S"}, {"frequency_cm-1": 193, "symmetry": "B1 (∥ a)", "relative_intensity": 12, "raman_active": true, "kinetic_energy": "S 98%", "motion": "stretches Bi–S"}, {"frequency_cm-1": 194, "symmetry": "B2 (∥ b)", "relative_intensity": 14, "raman_active": true, "kinetic_energy": "S 88%", "motion": "stretches Sb–S and Bi–S"}, {"frequency_cm-1": 196, "symmetry": "A1 (∥ c)", "relative_intensity": 11, "raman_active": true, "kinetic_energy": "S 96%", "motion": "stretches Bi–S"}, {"frequency_cm-1": 201, "symmetry": "A2", "relative_intensity": null, "raman_active": true, "kinetic_energy": "S 93%", "motion": "stretches Bi–S"}, {"frequency_cm-1": 211, "symmetry": "B2 (∥ b)", "relative_intensity": 3, "raman_active": true, "kinetic_energy": "S 94%", "motion": "stretches Bi–S"}, {"frequency_cm-1": 212, "symmetry": "A1 (∥ c)", "relative_intensity": 0, "raman_active": true, "kinetic_energy": "S 89%", "motion": "stretches Bi–S"}, {"frequency_cm-1": 226, "symmetry": "A1 (∥ c)", "relative_intensity": 1, "raman_active": true, "kinetic_energy": "S 96%", "motion": "stretches Bi–S"}, {"frequency_cm-1": 226, "symmetry": "B1 (∥ a)", "relative_intensity": 12, "raman_active": true, "kinetic_energy": "S 98%", "motion": "stretches Bi–S"}, {"frequency_cm-1": 227, "symmetry": "A2", "relative_intensity": null, "raman_active": true, "kinetic_energy": "S 97%", "motion": "stretches Bi–S"}, {"frequency_cm-1": 247, "symmetry": "A1 (∥ c)", "relative_intensity": 4, "raman_active": true, "kinetic_energy": "S 97%", "motion": "stretches Bi–S"}, {"frequency_cm-1": 247, "symmetry": "B1 (∥ a)", "relative_intensity": 4, "raman_active": true, "kinetic_energy": "S 86%"}, {"frequency_cm-1": 257, "symmetry": "B2 (∥ b)", "relative_intensity": 0, "raman_active": true, "kinetic_energy": "S 97%", "motion": "stretches Bi–S"}, {"frequency_cm-1": 259, "symmetry": "A2", "relative_intensity": null, "raman_active": true, "kinetic_energy": "S 95%", "motion": "stretches Bi–S"}, {"frequency_cm-1": 272, "symmetry": "B2 (∥ b)", "relative_intensity": 0, "raman_active": true, "kinetic_energy": "S 97%", "motion": "stretches Bi–S"}, {"frequency_cm-1": 285, "symmetry": "B2 (∥ b)", "relative_intensity": 1, "raman_active": true, "kinetic_energy": "S 98%", "motion": "stretches Bi–S"}, {"frequency_cm-1": 286, "symmetry": "A1 (∥ c)", "relative_intensity": 13, "raman_active": true, "kinetic_energy": "S 96%", "motion": "stretches Bi–S"}, {"frequency_cm-1": 289, "symmetry": "B1 (∥ a)", "relative_intensity": 13, "raman_active": true, "kinetic_energy": "S 90%", "motion": "stretches Bi–S and Sb–S"}, {"frequency_cm-1": 296, "symmetry": "A2", "relative_intensity": null, "raman_active": true, "kinetic_energy": "S 87%"}, {"frequency_cm-1": 314, "symmetry": "A1 (∥ c)", "relative_intensity": 0, "raman_active": true, "kinetic_energy": "S 89%", "motion": "stretches Sb–S and Bi–S"}, {"frequency_cm-1": 315, "symmetry": "B2 (∥ b)", "relative_intensity": 12, "raman_active": true, "kinetic_energy": "S 91%", "motion": "stretches Sb–S and Bi–S"}]}}, "structure": {"cell": {"a": 10.913, "b": 13.848, "c": 6.943}, "sites": [["Bi", "4a", 0, 0.1066, 0], ["Bi", "8b", 0.1926, 0.39, 0.0268], ["Sb", "4a", 0, 0.3297, 0.5851], ["S", "4a", 0, 0.2652, 0.2098], ["S", "4a", 0, 0.476, 0.8389], ["S", "8b", 0.1613, 0.2376, 0.7574], ["S", "8b", 0.1724, 0.0297, 0.2379]], "relaxed_in": "r²SCAN+rVV10", "starting_structure": "a calculated one from the Alexandria database"}, "ground_state": {"method": "r²SCAN+rVV10", "program": "dft", "energy_above_hull_meV_per_atom": 92, "magnetic_order": "none"}, "notes_on_the_results": {"notes": ["No line or strength counts as a value, since the structure is unstable.", "The Born charges, as means over directions and each element's atoms, are 5.29 for Bi, 4.19 for Sb and −3.34 for S. A line's dipole needn't follow from the mean Born charges, since their principal values run from 3.96 to 6.61 for Bi, from 2.52 to 6.75 for Sb and from −5.00 to −2.12 for S.", "An imaginary frequency means that in r²SCAN+rVV10 the crystal would distort along that vibration. Moving the atoms along the vibration at 39i cm⁻¹ would lower the space group to P2_1.", "The remaining notes are on the crystal's structure and ground state.", "Another structure of this formula, one from Alexandria in space group P2_1/m, lies 60 meV per atom below the crystal."]}, "run_times": {"this_property": ["r²SCAN+rVV10 finite-difference Γ-point phonons with their ground state (20 atoms, 36 k-points): 3.4 min on 16 vCPUs (Intel Xeon).", "r²SCAN DFPT permittivity and Born charges with their ground state (20 atoms, 36 k-points, further k-points of its own for the field's response): 99 s on 16 vCPUs (Intel Xeon).", "Together these used 81 vCPU-minutes."]}}